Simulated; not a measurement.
{"material": "amorphous SiO₂/largely crystalline HfO₂ with an oxide layer of 75% La and 25% Hg", "family": "dipole layers between amorphous silica and largely crystalline hafnia", "design": {"dopant": "La", "codopant": "Hg", "share": 25}, "added_cations_1e14_per_cm2": {"Hg": 1.81, "La": 5.44}, "method": "Learned potentials made this structure. NEP89 quenched the two films, and PET-MAD relaxed them, and then, with every mass set to 25 u, melted the middle of the stack at 5000 K, held it at 3200 K for 4.5 ps, cooled it to 1400 K in 9 ps and then to 100 K, and relaxed it. r²SCAN at 500 eV (PAW, Γ point, dipole correction) then relaxed it for up to 12 steps, towards 0.12 eV/Å. Atoms tagged 0 stayed where the potentials put them, and those tagged 2 moved as one body. The undoped stacks' and crystalline oxides' values were calculated beforehand in the DFT code, with the same PAW files. A threshold shift is the vacuum step of a blank, which is the same stack with a layer of HfO₂, less this stack's.", "check_against_measurements": "This method missed its check: for six elements, differences between mean shifts were 0.32 V off, where 0.25 was allowed and predicting no change gives 0.44. That supports a large change's direction, and not its size. The other quantities are unchecked. No measured shift was compared for Hg.", "limits": "There is no silicon channel, gate metal or fixed charge, and the layer was put at the interface by hand. The potentials have no explicit long-range electrostatics. PET-MAD's energies favour large dipoles more than r²SCAN's do, so it probably exaggerates differences between layers. The slab's free faces can set its gap. The melt's height is fixed by an assumed volume for each oxide, which the added thickness mostly repeats.", "note": "This is one small glass. Its step scatters from glass to glass by 0.6 to 1.2 V, depending on the layer, so only the mean of many is a prediction. A state's shares are as the DFT code divides it among the atoms, and another division would give other shares.", "zero_of_the_shifts": "The blank only adds HfO₂ to HfO₂, which should shift nothing, yet its vacuum step lies 0.26 ± 0.05 V from that of the stack with no layer, for an unknown cause. So the zero of these shifts is unsure by about that much, and those from the blank were mostly more negative than the measured ones.", "threshold_shift_of_all_cells_V": {"mean": -0.756, "standard_error": 0.068, "cells": 102, "mean_from_the_stack_with_no_layer": -0.483}, "r2SCAN": {"vacuum_step_hafnia_less_silica_eV": -0.486, "slab_gap_eV": 2.923, "highest_filled_state_shares": {"O": 0.88, "Si": 0.0, "Hf": 0.02, "La": 0.04, "Hg": 0.06}, "lowest_empty_state_shares": {"O": 0.52, "Si": 0.02, "Hf": 0.04, "La": 0.07, "Hg": 0.35}, "threshold_shift_V": -0.903, "largest_force_left_eV_per_angstrom": 0.383, "dopants": {"Hg": {"effective_coordination_number": 2.46, "oxygen_bond_angstrom": 2.104, "share_of_its_oxygens_on_Si": 0.2, "share_of_its_oxygens_on_Hf": 0.6}, "La": {"effective_coordination_number": 5.21, "oxygen_bond_angstrom": 2.396, "share_of_its_oxygens_on_Si": 0.25, "share_of_its_oxygens_on_Hf": 0.75}}, "Si_O_Si_bridges": 43, "oxygens_on_one_Si": 9, "O_O_bonds": 0}, "structure_from_the_learned_potentials": {"cell_angstrom": [10.5, 10.5, 29.0], "elements": "O O O Si O O Si Si O O O O O O Si O O Si Si O O O Si O O Si Si Si Si O O O Si Si O O O O O O O O O Si O Si O O O O O O Si Si Si O Si O Si O Si O O Si O Si Si O O O O O O O Hf O O O Hf O O O Hf O O O O Hf Hf Hf O Hf Hf Hf O Hf Hf O Hf O Hf Hf O O O Hf Hf O O O O O Hf O O O Hf O O O Hf Hf O Hf O Hf Hf O O O O O O O O O Hf O O O O O O O O O O La La Hg O Hg O O O O La La O La O O La", "tags": "0010101110110011100001100000111101010111100011001100110001111111000011002121222112111212221121211121112122122111121222122221211111122211222212121111111111111111111", "positions_angstrom": [[1.993, 1.491, 8.614], [4.124, 2.274, 7.217], [2.099, 8.754, 12.321], [9.264, 4.665, 5.693], [8.826, 8.542, 9.504], [5.684, 2.677, 5.186], [5.266, 10.454, 9.076], [3.663, 3.846, 11.037], [8.418, 0.167, 10.396], [8.797, 4.752, 7.247], [7.316, 8.779, 11.865], [0.842, 5.724, 9.386], [2.145, 7.383, 7.677], [10.11, 0.345, 8.369], [6.451, 5.137, 10.506], [0.595, 6.627, 11.876], [3.435, 3.504, 9.483], [0.971, 0.713, 7.606], [4.201, 2.12, 5.611], [4.209, 0.537, 5.249], [8.827, 8.846, 5.702], [5.608, 1.693, 17.346], [8.8, 10.1, 8.886], [0.707, 1.694, 6.324], [6.186, 9.282, 5.682], [2.077, 8.446, 6.444], [9.853, 7.606, 6.012], [4.667, 9.713, 6.07], [4.35, 1.703, 13.133], [4.718, 8.297, 12.184], [7.759, 4.709, 11.367], [6.703, 4.732, 8.94], [0.854, 7.152, 8.642], [8.916, 3.564, 11.079], [7.365, 2.613, 7.316], [5.12, 4.526, 11.159], [4.688, 10.034, 7.658], [5.622, 9.095, 9.833], [2.235, 6.123, 15.148], [1.019, 8.255, 9.871], [6.56, 8.836, 16.782], [10.065, 7.369, 7.638], [2.804, 2.816, 5.038], [7.881, 3.848, 8.234], [3.537, 2.627, 12.058], [10.443, 10.429, 16.046], [1.689, 9.894, 7.049], [1.978, 3.761, 7.315], [10.41, 4.186, 11.295], [6.27, 6.742, 10.621], [3.549, 8.567, 5.769], [7.71, 10.076, 7.706], [3.532, 9.115, 13.012], [0.979, 5.317, 10.963], [2.926, 2.761, 8.184], [8.186, 3.61, 5.02], [1.425, 3.113, 5.93], [5.312, 1.321, 9.721], [8.651, 9.132, 11.007], [9.979, 9.0, 11.912], [5.927, 8.201, 11.14], [8.802, 2.396, 12.135], [5.934, 1.732, 12.926], [0.857, 8.182, 11.495], [9.304, 6.249, 5.276], [7.235, 2.443, 5.694], [7.643, 9.903, 6.095], [7.726, 0.898, 5.403], [8.752, 3.226, 9.472], [2.479, 4.92, 11.379], [0.268, 4.088, 5.359], [0.856, 7.983, 5.461], [8.27, 4.873, 23.928], [9.871, 8.44, 20.292], [1.726, 3.12, 23.552], [3.442, 3.112, 18.0], [8.268, 1.374, 23.924], [0.255, 10.122, 22.167], [9.641, 8.371, 22.453], [3.68, 8.59, 14.542], [1.696, 3.417, 16.191], [0.253, 3.123, 22.165], [7.275, 10.473, 20.136], [6.928, 1.923, 19.59], [9.34, 5.072, 20.367], [2.978, 10.128, 21.969], [4.038, 8.311, 20.331], [1.727, 10.121, 23.554], [1.727, 6.62, 23.548], [6.978, 6.621, 23.556], [5.458, 10.314, 19.315], [5.37, 3.303, 18.782], [4.393, 8.373, 22.45], [3.407, 10.193, 19.792], [3.021, 8.373, 23.92], [10.299, 10.04, 19.23], [7.339, 6.417, 19.955], [3.359, 6.231, 17.584], [6.974, 3.121, 23.553], [1.63, 7.732, 18.982], [8.579, 3.205, 19.72], [3.447, 4.672, 16.308], [0.578, 1.372, 23.98], [6.902, 4.452, 19.694], [3.021, 4.871, 23.918], [9.641, 1.371, 22.453], [5.514, 8.531, 18.395], [5.83, 8.375, 23.98], [5.503, 3.12, 22.162], [1.61, 0.431, 19.23], [9.405, 1.183, 20.339], [9.272, 4.29, 15.177], [7.523, 1.324, 17.158], [2.979, 6.623, 21.964], [7.176, 6.451, 14.973], [5.505, 6.623, 22.166], [4.388, 1.371, 22.453], [0.58, 4.874, 23.978], [8.546, 6.822, 18.484], [8.229, 10.122, 21.969], [6.976, 10.122, 23.552], [9.639, 4.872, 22.453], [8.271, 8.371, 23.926], [10.306, 3.556, 16.849], [0.58, 8.369, 23.979], [3.322, 6.422, 19.633], [0.082, 6.427, 19.206], [5.462, 4.371, 17.118], [7.495, 1.742, 15.269], [3.669, 9.4, 17.806], [0.127, 5.647, 17.38], [8.227, 6.622, 21.97], [0.255, 6.621, 22.158], [5.829, 4.871, 23.977], [10.428, 3.194, 18.826], [4.606, 4.931, 14.738], [4.392, 4.871, 22.448], [5.827, 1.371, 23.979], [2.974, 3.117, 21.965], [3.02, 1.373, 23.928], [4.199, 4.647, 20.238], [8.225, 3.125, 21.968], [1.614, 5.308, 19.881], [5.507, 10.122, 22.16], [1.493, 10.336, 15.606], [3.767, 0.182, 12.873], [8.342, 10.333, 18.431], [3.288, 1.208, 16.501], [7.919, 0.785, 13.318], [5.322, 7.279, 14.752], [3.996, 2.13, 14.654], [0.464, 5.318, 14.614], [9.297, 9.814, 15.074], [5.523, 6.634, 19.004], [10.46, 9.281, 17.317], [4.007, 1.509, 20.356], [2.03, 3.026, 19.845], [8.465, 7.765, 16.33], [8.192, 3.146, 17.614], [6.681, 4.091, 15.111], [6.965, 8.472, 20.001], [10.01, 1.376, 16.654], [2.092, 7.992, 16.576]]}, "structure_after_r2SCAN": {"cell_angstrom": [10.5, 10.5, 29.0], "elements": "O O O Si O O Si Si O O O O O O Si O O Si Si O O O Si O O Si Si Si Si O O O Si Si O O O O O O O O O Si O Si O O O O O O Si Si Si O Si O Si O Si O O Si O Si Si O O O O O O O Hf O O O Hf O O O Hf O O O O Hf Hf Hf O Hf Hf Hf O Hf Hf O Hf O Hf Hf O O O Hf Hf O O O O O Hf O O O Hf O O O Hf Hf O Hf O Hf Hf O O O O O O O O O Hf O O O O O O O O O O La La Hg O Hg O O O O La La O La O O La", "tags": "0010101110110011100001100000111101010111100011001100110001111111000011002121222112111212221121211121112122122111121222122221211111122211222212121111111111111111111", "positions_angstrom": [[1.993, 1.491, 8.614], [4.124, 2.274, 7.217], [2.103, 9.076, 12.071], [9.264, 4.665, 5.693], [8.785, 8.542, 9.507], [5.684, 2.677, 5.186], [5.291, 10.426, 9.075], [3.628, 3.838, 11.005], [8.381, 0.168, 10.39], [8.797, 4.752, 7.247], [7.25, 8.772, 11.847], [0.84, 5.744, 9.404], [2.145, 7.383, 7.677], [10.11, 0.345, 8.369], [6.425, 5.099, 10.502], [0.732, 6.744, 11.864], [3.473, 3.536, 9.435], [0.971, 0.713, 7.606], [4.201, 2.12, 5.611], [4.209, 0.537, 5.249], [8.827, 8.846, 5.702], [4.96, 1.692, 17.208], [8.796, 10.1, 8.893], [0.707, 1.694, 6.324], [6.186, 9.282, 5.682], [2.077, 8.446, 6.444], [9.853, 7.606, 6.012], [4.667, 9.713, 6.07], [4.238, 1.773, 13.058], [4.63, 8.172, 12.126], [7.734, 4.689, 11.352], [6.675, 4.689, 8.935], [0.854, 7.152, 8.642], [8.926, 3.585, 11.074], [7.365, 2.613, 7.316], [5.087, 4.51, 11.164], [4.688, 10.034, 7.658], [5.559, 9.05, 9.828], [1.602, 6.112, 15.034], [0.973, 8.314, 9.797], [5.963, 8.729, 16.651], [10.065, 7.369, 7.638], [2.804, 2.816, 5.038], [7.881, 3.848, 8.234], [3.378, 2.539, 11.902], [9.891, 10.358, 15.875], [1.689, 9.894, 7.049], [1.978, 3.761, 7.315], [10.364, 4.313, 11.353], [6.271, 6.709, 10.578], [3.549, 8.567, 5.769], [7.71, 10.076, 7.706], [3.52, 9.165, 12.881], [0.988, 5.385, 10.995], [2.926, 2.761, 8.184], [8.186, 3.61, 5.02], [1.425, 3.113, 5.93], [5.478, 1.291, 9.703], [8.601, 9.135, 11.014], [9.941, 8.994, 11.883], [5.88, 8.143, 11.126], [8.836, 2.361, 12.061], [5.762, 2.305, 12.976], [0.862, 8.295, 11.424], [9.304, 6.249, 5.276], [7.235, 2.443, 5.694], [7.643, 9.903, 6.095], [7.726, 0.898, 5.403], [8.799, 3.269, 9.454], [2.476, 4.926, 11.352], [0.268, 4.088, 5.359], [0.856, 7.983, 5.461], [7.659, 4.85, 23.784], [9.259, 8.44, 20.147], [1.115, 3.098, 23.408], [2.797, 3.112, 17.869], [7.657, 1.351, 23.78], [-0.357, 10.099, 22.023], [9.03, 8.348, 22.309], [3.347, 8.617, 14.39], [1.118, 3.349, 16.015], [-0.359, 3.1, 22.021], [6.68, 10.397, 19.998], [6.337, 1.855, 19.41], [8.725, 5.043, 20.214], [2.366, 10.106, 21.825], [3.409, 8.295, 20.183], [1.115, 10.099, 23.41], [1.116, 6.597, 23.404], [6.366, 6.598, 23.412], [4.88, 10.265, 19.143], [4.733, 3.266, 18.699], [3.782, 8.35, 22.306], [2.834, 10.182, 19.631], [2.41, 8.351, 23.776], [9.712, 10.002, 19.057], [6.737, 6.367, 19.818], [2.784, 6.258, 17.449], [6.362, 3.098, 23.409], [0.989, 7.689, 18.799], [7.98, 3.162, 19.564], [2.838, 4.662, 16.213], [-0.033, 1.35, 23.836], [6.297, 4.397, 19.544], [2.41, 4.848, 23.774], [9.029, 1.349, 22.309], [4.898, 8.458, 18.251], [5.218, 8.352, 23.836], [4.891, 3.098, 22.018], [1.033, 0.398, 19.061], [8.818, 1.144, 20.188], [8.743, 4.048, 14.955], [6.859, 1.243, 17.107], [2.368, 6.6, 21.82], [6.705, 6.263, 14.832], [4.894, 6.6, 22.022], [3.777, 1.348, 22.309], [-0.032, 4.851, 23.834], [7.926, 6.787, 18.333], [7.617, 10.099, 21.825], [6.365, 10.099, 23.408], [9.027, 4.849, 22.309], [7.66, 8.349, 23.782], [9.717, 3.433, 16.677], [-0.031, 8.346, 23.835], [2.692, 6.4, 19.5], [-0.538, 6.363, 19.002], [4.82, 4.357, 17.049], [6.946, 1.529, 15.214], [3.082, 9.389, 17.649], [-0.515, 5.564, 17.194], [7.616, 6.599, 21.826], [-0.356, 6.598, 22.014], [5.217, 4.849, 23.833], [9.818, 3.158, 18.676], [3.998, 4.86, 14.639], [3.78, 4.848, 22.304], [5.216, 1.348, 23.835], [2.363, 3.094, 21.821], [2.408, 1.35, 23.784], [3.57, 4.614, 20.103], [7.613, 3.102, 21.824], [0.995, 5.276, 19.722], [4.896, 10.1, 22.016], [0.944, 10.279, 15.43], [4.172, 0.14, 12.73], [7.75, 10.262, 18.291], [2.68, 1.208, 16.343], [7.604, 0.912, 13.204], [4.79, 7.071, 14.677], [3.62, 2.01, 14.519], [-0.125, 5.219, 14.491], [8.784, 9.773, 14.842], [4.906, 6.582, 18.921], [9.872, 9.216, 17.131], [3.437, 1.504, 20.191], [1.407, 2.985, 19.715], [7.881, 7.685, 16.15], [7.602, 3.069, 17.446], [6.099, 3.938, 15.074], [6.348, 8.418, 19.858], [9.485, 1.292, 16.516], [1.531, 7.994, 16.406]]}, "run_times": ["melt and quench of 2 cells with the learned potential PET-MAD, 64 runs (163 atoms): 2,840 to 6,545 s each on 4 vCPUs (AMD EPYC, Intel Xeon).", "r²SCAN relaxation, 112 runs (163 atoms): 130 to 1,193 s each on 16 vCPUs (AMD EPYC, Intel Xeon).", "HSE06 single point, 4 runs (163 atoms): 837 to 1,008 s each on 16 vCPUs (Intel Xeon)."]}